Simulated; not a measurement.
{"formula": "Dy2O3", "space_group": "C2/m", "property": "pair of antisites", "of": {"defect": "Dy and O on each other's sites", "charge": 0}, "method": {"name": "r²SCAN supercell, relaxed in a fixed cell", "program": "our DFT code", "known_error": "It wasn't checked against measurement; in seven tests a larger cell changed it by up to 0.34 eV, and may change it by more where the two atoms aren't neighbours or leave their sites."}, "notes": ["Only the neutral defect was calculated, though in a crystal with a gap a charged one may cost less.", "An element's sites are numbered in the order in which the structure lists them.", "The remaining notes are on the crystal's structure and ground state.", "Dy is calculated as trivalent, with its 4f electrons held in the core, so their moment and levels are left out. Its PAW file is pslibrary's, regenerated with an added f projector that was set by agreement with VASP.", "The gap in r²SCAN is usually too narrow, but the 4f levels that are left out, above all Pr's and Tb's, can really lie inside a wide gap, and make the real one narrower still."], "caution": "The crystal's structure or ground state is in some doubt; see the notes after the results.", "structure": {"cell": {"a": 13.91, "b": 3.486, "c": 8.596, "beta": 100.07}, "sites": [["Dy", "4i", 0.135, 0, 0.487], ["Dy", "4i", 0.1907, 0, 0.1373], ["Dy", "4i", 0.4669, 0, 0.1869], ["O", "2a", 0, 0, 0], ["O", "4i", 0.0287, 0, 0.6564], ["O", "4i", 0.2941, 0, 0.3764], ["O", "4i", 0.3251, 0, 0.0299], ["O", "4i", 0.3721, 0, 0.7175]], "relaxed_in": "r²SCAN", "starting_structure": "a calculated one from the Open Quantum Materials Database"}, "values": {"energy_to_exchange_two_nearby_atoms_eV": null}, "ground_state": {"method": "r²SCAN", "program": "our DFT code", "energy_above_hull_meV_per_atom": 27, "magnetic_order_without_4f_moments": "none"}, "notes_on_the_results": {"notes": ["Its energy isn't settled. Of the 33 atoms over 5.1 Å away, it moves 1 by more than the 0.5 Å that is allowed. The largest such move is O's 0.54 Å, so the supercell may be too small for it, or the crystal unstable. A pair that lies 0.53 eV above the cheapest fails a check. Of the 33 atoms over 5.1 Å away, it moves 9 by more than the 0.5 Å that is allowed. The largest such move is O's 1.40 Å, so the supercell may be too small for it, or the crystal unstable. In a supercell of 90 atoms that repeats every 10.5 Å, the calculation gave 11.54 eV for the exchange of Dy3–O2 (4.34 Å). A lone swap's energy in this crystal may be very different, so nothing here counts as a value. A learned potential (PET-OMat) gave DFT its first guess.", "The remaining notes are on the crystal's structure and ground state.", "The crystal lies 27 meV per atom above another structure of this formula, one from the Materials Project in space group Ia-3."]}, "run_times": {"this_property": ["The learned potential PET-OMat, relaxations of a supercell with an antisite pair, 2 runs (90 atoms, 22 defect positions): 2.2 to 2.9 min each on 16 vCPUs.", "Our DFT code, r²SCAN relaxation in a fixed cell, 32 runs (90 atoms, 9 k-points): from 49 s (5 steps) to 4.3 min (32 steps) on 16 vCPUs (AMD EPYC), summing to 68 min.", "Our DFT code, r²SCAN single point, 62 runs (90 atoms): from 44 s (16 k-points) to 2.9 min (9 k-points, spin-polarised) on 16 vCPUs, summing to 69 min.", "Our DFT code, r²SCAN single point, 2 runs (15 atoms): 12 s (96 k-points) and 16 s (54 k-points) on 4 vCPUs (AMD EPYC).", "Together these used 38 vCPU-hours.", "Its runs, timed or not, include those on the perfect crystal."]}}